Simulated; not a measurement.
{"formula": "W18O49", "space_group": "P2/m", "property": "relaxed structure and ground state", "method": {"name": "vdW-DF-cx", "program": "VASP 6.6.1", "in_general": "The crystal is relaxed with density functional theory in VASP, a plane-wave PAW code, using vdW-DF-cx, a nonlocal van der Waals functional, with spin. DFT starts from a learned potential's guess (PET-MAD or PET-OMat) where that lies near the starting structure, and from the starting structure too where the guess goes far. A few collinear magnetic orders are tried wherever a moment survives, and the relaxation keeps the starting symmetry unless such an order lowers it. All this is at 0 K, for perfectly ordered crystals, without zero-point energy, spin–orbit coupling or a Hubbard U. VASP gives the energies, forces and stresses, and our own optimiser moves the atoms and the cell, with the stress corrected for the finite cutoff.", "caveats": ["This is the oxide that is also written WO₂.₇₂."]}, "values": {"volume_Å3_per_atom": 13.24, "density_g_per_cm3": 7.66, "formation_energy_eV_per_atom": -2.207, "band_gap_eV": 0.0, "magnetic_order": "none"}, "structure": {"cell": {"a": 14.074, "b": 3.796, "c": 17.741, "beta": 110.58}, "sites": [["W", "2m", 0.0249, 0, 0.7762], ["W", "2m", 0.0708, 0, 0.5725], ["W", "2m", 0.1247, 0, 0.0863], ["W", "2m", 0.1996, 0, 0.4137], ["W", "2m", 0.2459, 0, 0.7555], ["W", "2m", 0.285, 0, 0.9525], ["W", "2m", 0.3528, 0, 0.279], ["W", "2m", 0.368, 0, 0.6275], ["W", "2m", 0.494, 0, 0.858], ["O", "1a", 0, 0, 0], ["O", "2m", 0.0351, 0, 0.149], ["O", "2m", 0.0838, 0, 0.4627], ["O", "2m", 0.0917, 0, 0.3122], ["O", "2m", 0.0968, 0, 0.6933], ["O", "2m", 0.1755, 0, 0.8407], ["O", "2m", 0.2065, 0, 0.0157], ["O", "2m", 0.2341, 0, 0.1877], ["O", "2m", 0.2246, 0, 0.6357], ["O", "2m", 0.2907, 0, 0.3581], ["O", "2m", 0.304, 0, 0.5175], ["O", "2m", 0.3549, 0, 0.8684], ["O", "2m", 0.3824, 0, 0.7447], ["O", "2m", 0.418, 0, 0.1944], ["O", "2m", 0.4129, 0, 0.035], ["O", "2m", 0.495, 0, 0.353], ["O", "2n", 0.0331, 0.5, 0.7773], ["O", "2n", 0.0731, 0.5, 0.5755], ["O", "2n", 0.1276, 0.5, 0.0863], ["O", "2n", 0.196, 0.5, 0.4167], ["O", "2n", 0.2458, 0.5, 0.7565], ["O", "2n", 0.2846, 0.5, 0.9481], ["O", "2n", 0.3568, 0.5, 0.2807], ["O", "2n", 0.3653, 0.5, 0.6303], ["O", "2n", 0.4868, 0.5, 0.8603]], "relaxed_in": "vdW-DF-cx", "starting_structure": "a calculated one from the Materials Project", "before_relaxation": {"space_group": "P2/m", "cell": {"a": 14.199, "b": 3.859, "c": 18.287, "beta": 109.71}, "sites": [["W", "2m", 0.0254, 0, 0.7766], ["W", "2m", 0.083, 0, 0.5834], ["W", "2m", 0.1252, 0, 0.0849], ["W", "2m", 0.1921, 0, 0.4176], ["W", "2m", 0.2537, 0, 0.7605], ["W", "2m", 0.2865, 0, 0.9506], ["W", "2m", 0.3449, 0, 0.2797], ["W", "2m", 0.3725, 0, 0.6277], ["W", "2m", 0.4998, 0, 0.8568], ["O", "1a", 0, 0, 0], ["O", "2m", 0.0289, 0, 0.146], ["O", "2m", 0.0738, 0, 0.4687], ["O", "2m", 0.0862, 0, 0.312], ["O", "2m", 0.105, 0, 0.6998], ["O", "2m", 0.1756, 0, 0.8413], ["O", "2m", 0.2067, 0, 0.0231], ["O", "2m", 0.2267, 0, 0.1898], ["O", "2m", 0.2336, 0, 0.6398], ["O", "2m", 0.2896, 0, 0.3589], ["O", "2m", 0.3081, 0, 0.5215], ["O", "2m", 0.3619, 0, 0.8711], ["O", "2m", 0.3891, 0, 0.7455], ["O", "2m", 0.4115, 0, 0.1961], ["O", "2m", 0.4145, 0, 0.0414], ["O", "2m", 0.4882, 0, 0.3512], ["O", "2n", 0.0338, 0.5, 0.7772], ["O", "2n", 0.0812, 0.5, 0.5835], ["O", "2n", 0.1251, 0.5, 0.0878], ["O", "2n", 0.1899, 0.5, 0.4208], ["O", "2n", 0.2527, 0.5, 0.7606], ["O", "2n", 0.2853, 0.5, 0.9495], ["O", "2n", 0.3498, 0.5, 0.2793], ["O", "2n", 0.3721, 0.5, 0.6322], ["O", "2n", 0.4906, 0.5, 0.8563]]}}, "measured": ["Measured at an unlisted temperature: a = 14.028 Å, b = 3.783 Å, c = 17.704 Å and β = 110.59° (Lamire et al., Revue de Chimie Minerale 24, 369, 1987; COD 1001678). The relaxed volume is 0.9% larger. In the measured cell, the relaxed fractional coordinates put every atom within 0.05 Å of its measured place."], "notes_on_the_results": {"notes": ["Relaxed W₁₈O₄₉: space group P2/m, 67 atoms in the primitive cell, 13.24 Å³ per atom, 7.66 g/cm³", "Neighbours: W1, W3, W4, W6, W7, W8 and W9 have 6 O at 1.79 to 2.10 Å [WO₆ octahedron, uneven bonds, angles 70 to 107°]. W2 has 6 O at 1.90 to 2.06 Å and 1 W at 2.64 Å [WO₆ octahedron, angles 70 to 99°]. W5 has 7 O at 1.90 to 2.08 Å [WO₇ pentagonal bipyramid]. O1, O2, O4, O7, O8, O10, O11, O15, O17, O18, O19, O20, O21, O22, O23, O24 and O25 have 2 W at 1.81 to 1.98 Å (157 to 180° apart). O3, O5, O6, O9 and O12 have 3 W at 2.00 to 2.10 Å. O13 has 3 W (1 at 2.00, 1 at 2.02 and 1 at 2.07 Å). O14 has 2 W at 1.79 and 2.02 Å (165° apart). O16 has 2 W at 1.84 and 1.97 Å (152° apart).", "DFT ends in this structure both from the starting structure and from a learned potential's guess.", "Formation energy: −2.207 eV per atom, from bcc W (space group Im-3m) and O₂ molecules.", "Magnetism: no moments. No lower state came from starting with parallel or opposed spins. A doubled cell would be over our limit of 80 atoms, and so spins that are one cell apart couldn't be opposed, as in W–W pairs at 3.80 Å. Moments that survive only when those are opposed would have been missed.", "Band gap (vdW-DF-cx): none, so it is a metal. Its Fermi level lies about 1.0 eV above a gap of about 0.8 eV, with 10 electrons between them for every 67 atoms. The density of states at the Fermi level, averaged over about 0.1 eV, is 0.18 per eV per atom."]}, "run_times": {"this_calculation": ["The learned potential PET-MAD, first guess at the structure, which DFT may not use (67 atoms): 29 s on 4 vCPUs (Intel Xeon).", "VASP, vdW-DF-cx single point, 11 runs (67 atoms): from 8.0 min (21 k-points, light settings) to 43 min (21 k-points, spin-polarised, light settings) on 32 vCPUs, summing to 3.4 h.", "The learned potential PET-OMat, finite-difference Hessian to precondition DFT's relaxation, 3 runs (67 atoms): 25 to 30 s each on 4 vCPUs, summing to 84 s.", "VASP, vdW-DF-cx relaxation, 3 runs (67 atoms): from 76 min (12 k-points, 9 steps) to 2.9 h (64 k-points, 6 steps) on 32 vCPUs, summing to 5.9 h.", "VASP, vdW-DF-cx single point with band energies (67 atoms, 64 k-points, bands at 57 k-points): 57 min on 32 vCPUs (AMD EPYC).", "Together these used 328 vCPU-hours."]}}